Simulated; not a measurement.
{"formula": "MoNiIr2", "space_group": "I4/mmm", "property": "Mössbauer parameters", "of": {"nucleus": "193Ir"}, "method": {"name": "r²SCAN", "program": "dft", "known_error": "These runs use the DFT code's usual PAW data, as the ground state did."}, "notes": ["The hyperfine field rests on the calculated magnetic order, leaves out its orbital and dipolar parts, which can be as large, and isn't given as a value. It has hardly been tested at this nucleus, and may be several times off.", "Spin–orbit coupling is left out, which can move the gradients at and beside Ir. In our tests it moved some heavy elements' by next to nothing, and Bi's in Bi₂Se₃ by over half.", "The gradients are those of the magnetic state, whose order, uneven filling of the orbitals or slight distortion can give a site a gradient or an asymmetry that the structure's symmetry forbids."], "caution": "The crystal's structure or ground state is in some doubt; see the notes after the results.", "structure": {"cell": {"a": 3.839, "c": 7.406}, "sites": [["Mo", "2a", 0, 0, 0], ["Ni", "2b", 0, 0, 0.5], ["Ir", "4d", 0, 0.5, 0.25]], "relaxed_in": "r²SCAN", "starting_structure": "a calculated one from the Alexandria database"}, "values": {"sites": {"Ir": {"isomer_shift_mm_per_s": 0.91, "quadrupole_splitting_mm_per_s": 0.58, "Vzz_1e21_V_per_m2": 3.76, "asymmetry": 0, "Vzz_axis": "along c", "contact_hyperfine_field_T": null}}}, "ground_state": {"method": "r²SCAN", "program": "dft", "energy_above_hull_meV_per_atom": 50, "magnetic_order": "ferromagnetic", "kind_of_order_is_decided_in_this_method": false}, "notes_on_the_results": {"notes": ["The parameters are for atoms at rest. Velocities are for the γ ray of 73 keV. The splitting has the sign of eQVzz, for the ground level's tabulated quadrupole moment Q of +751 mb (Stone, IAEA, INDC(NDS)-0833, 2021).", "At Ir the calculation gives a contact hyperfine field of +3.8 T, counted as positive along the crystal's net spin moment.", "By Löwdin's projections in the DFT code, Ir's d orbitals hold 7.91 electrons, and dxy + dx²−y² − (dxz + dyz)/2 − dz² is −0.06, with z along the axis of Vzz. These counts move charge from anions to cations, so they compare only between sites with like neighbours, and to about 0.03 electron. A positive imbalance makes Vzz more positive, but uneven p orbitals, which aren't counted, often outweigh it.", "The isomer shift is against Ir metal, from the density at the nucleus by a straight line that is fitted to the measured shifts of 7 sites. So few sites make the known error itself unsure, and five of them are complex ions, which we calculated in salts of our own choice.", "The remaining notes are on the crystal's structure and ground state.", "The magnetic order is undecided, since the lowest states are too close to rank with confidence. DFT often gives a metal weak moments that the real one lacks, so this one's may not be real.", "We don't give the band gap with spin–orbit coupling, which is in doubt."]}, "run_times": {"this_property": ["r²SCAN single point with electric field gradients (4 atoms, 18,000 k-points, spin-polarised): 2.1 min on 16 vCPUs (Intel Xeon).", "r²SCAN single point with electric field gradients on a coarser k-mesh as a check (4 atoms, 7,776 k-points, spin-polarised): 3.3 min on 4 vCPUs (Intel Xeon).", "r²SCAN single point (4 atoms, 3,888 k-points, spin-polarised): 1.9 min on 4 vCPUs (Intel Xeon).", "Together these used 54 vCPU-minutes."]}}